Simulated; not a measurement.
{"formula": "V2O3", "space_group": "C2/c", "property": "electronic permittivity and Born charges", "method": {"name": "HSE06 perturbation theory, with the ions held, on the structure from r²SCAN+U (U = 1 eV on V), in its magnetic order", "program": "dft", "known_error": "In our tests of HSE06 on 15 magnetic insulators, beside four in which it gave no value or didn't finish, the electronic permittivity was typically 6% from the measured one, and no crystal's mean error was much over 10%, except in two compounds of Eu, whose values were 20 and 51% too high."}, "notes": ["The indices and the reflectance, at normal incidence, hold well below the gap and above the vibrations, and the polarisability is by Clausius and Mossotti's relation. A single permittivity is a mean over directions, and the single index and the reflectance follow from the mean electronic permittivity. The principal indices are listed lowest first, and the birefringence is their spread.", "Tensors have x along a and y in the plane of a and b, and a Born tensor is that of the atom at its site's listed position, with a row for each direction of the field. An element's sites are numbered in the structure's order.", "The structure's stability wasn't tested in HSE06.", "The remaining notes are on the crystal's structure and ground state.", "In our tests on oxides, the gap in r²SCAN with a U missed measured ones by 0.5 eV on average, and was about as often too wide as too narrow.", "r²SCAN+U can choose the wrong magnetic order, or give one to a crystal that really has none.", "With a U, an order of the d orbitals can distort a crystal far more than it really does."], "caution": "Some of these results are doubtful; see the notes after them.", "values": {"electronic_permittivity": 5.69, "refractive_index": 2.38, "principal_refractive_indices": [2.315, 2.385, 2.453], "birefringence": 0.138, "reflectance_below_the_gap": 0.167, "electronic_polarisability_Å3_per_formula_unit": 7.38, "electronic_permittivity_tensor": [[6.0, 0, 0.06], [0, 5.36, 0], [0.06, 0, 5.7]], "born_charges_e": [{"site": "V", "mean": 3.65, "tensor": [[3.99, -0.06, -0.06], [0.09, 3.33, -0.03], [-0.09, -0.46, 3.62]]}, {"site": "O1", "mean": -2.45, "tensor": [[-2.46, 0, 1.03], [0, -2.35, 0], [1.25, 0, -2.55]]}, {"site": "O2", "mean": -2.42, "tensor": [[-2.77, -0.09, -0.46], [-0.15, -2.15, 0.54], [-0.54, 0.62, -2.34]]}]}, "structure": {"cell": {"a": 8.631, "b": 5.074, "c": 5.545, "beta": 123.34}, "sites": [["V", "8f", 0.0955, 0.2469, 0.0482], ["O", "4e", 0, 0.0696, 0.25], ["O", "8f", 0.1527, 0.4, 0.7579]], "relaxed_in": "r²SCAN+U (U = 1 eV on V)", "starting_structure": "a measured one from the Crystallography Open Database"}, "ground_state": {"method": "r²SCAN+U", "program": "dft", "energy_above_hull_meV_per_atom": 0, "magnetic_order": "antiferromagnetic", "kind_of_order_is_decided_in_this_method": false}, "notes_on_the_results": {"notes": ["Where the gap without exact exchange is narrow or closed, as it is here, HSE06's electronic permittivity can be far off.", "The remaining notes are on the crystal's structure and ground state.", "The crystal's relaxation began in space group R-3c with 10 atoms in the primitive cell, and didn't keep that symmetry.", "The magnetic order is undecided, since the states that were compared may fill their orbitals differently.", "Against the structure on which the magnetic orders were first compared, the lowest one's relaxation strains the crystal by up to 2.5% and shifts atoms by up to 0.07 Å."]}, "run_times": {"this_property": ["HSE06 single point (20 atoms, 48 k-points, spin-polarised): 4.2 min on 16 vCPUs (AMD EPYC).", "HSE06 DFPT permittivity and Born charges with their ground state (20 atoms, 48 k-points, spin-polarised): 52 min on 16 vCPUs (AMD EPYC).", "Together these used 15 vCPU-hours."]}}